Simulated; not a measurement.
{"formula": "C9H6O3OsTe", "space_group": "P2_1/c", "property": "Bader charges", "method": {"name": "r²SCAN+rVV10, with Bader's analysis of the density", "program": "our DFT code", "known_error": "In our tests on over 100 crystals, our DFT code's and VASP's mean charges of an element differed by 0.01 e in the median, and by about 0.3 e at most, in perchlorates, where our DFT code's match a calculation with all the electrons."}, "notes": ["Sites are numbered by element in the order of the structure's list, and are given only where an element's atoms differ by 0.05 e or more.", "A Bader charge is not an oxidation state: in a salt it's usually smaller, and in an alloy it also counts how the atoms share the space.", "Our own script averages the atoms' charges, and gives any maximum of the density on a bond between two like atoms of a non-metal or metalloid to those atoms.", "The values leave out spin–orbit coupling.", "The remaining notes are on the crystal's structure and ground state.", "In a crystal of molecules, the gap in r²SCAN+rVV10 was typically 35 to 45% narrower than by G₀W₀ in our tests.", "With spin–orbit coupling a gap in r²SCAN+rVV10 is usually too narrow, so it needn't be nearer the real one than the gap without."], "caution": "The crystal's structure or ground state is in some doubt; see the notes after the results.", "values": {"mean_charges_e": {"Os": 0.79, "H": 0.01, "C": 0.27, "O": -1.19, "Te": 0.25}, "charges_of_unlike_sites_e": {"H1": -0.25, "H2": 0.05, "H3": 0.07, "H4": 0.07, "H5": 0.07, "H6": 0.07, "C1": 0.98, "C2": 1.01, "C3": 0.98, "C4": -0.04, "C5": -0.37, "C6": -0.03, "C7": -0.03, "C8": -0.03, "C9": -0.02}, "mean_basin_volumes_Å3": {"Os": 17.2, "H": 7.1, "C": 11.2, "O": 19.5, "Te": 34.9}}, "structure": {"cell": {"a": 9.084, "b": 6.095, "c": 20.46, "beta": 114.65}, "sites": [["Os", "4e", 0.0847, 0.0239, 0.422], ["H", "4e", 0.0669, 0.7041, 0.1097], ["H", "4e", 0.2056, 0.4971, 0.7367], ["H", "4e", 0.2647, 0.6398, 0.2958], ["H", "4e", 0.3014, 0.6967, 0.1414], ["H", "4e", 0.4229, 0.2845, 0.2703], ["H", "4e", 0.4614, 0.0522, 0.1141], ["C", "4e", 0.0113, 0.5983, 0.8289], ["C", "4e", 0.2062, 0.2453, 0.4022], ["C", "4e", 0.2679, 0.6718, 0.9726], ["C", "4e", 0.3262, 0.5332, 0.7769], ["C", "4e", 0.3629, 0.1316, 0.6225], ["C", "4e", 0.3592, 0.7375, 0.81], ["C", "4e", 0.3962, 0.5747, 0.1545], ["C", "4e", 0.4478, 0.1238, 0.2954], ["C", "4e", 0.4857, 0.2126, 0.1393], ["O", "4e", 0.0351, 0.168, 0.7284], ["O", "4e", 0.2735, 0.115, 0.8889], ["O", "4e", 0.3809, 0.7254, 0.5039], ["Te", "4e", 0.1278, 0.2356, 0.5479]], "relaxed_in": "r²SCAN+rVV10", "starting_structure": "a measured one from the Crystallography Open Database"}, "ground_state": {"method": "r²SCAN+rVV10", "program": "our DFT code", "energy_above_hull_meV_per_atom": 263, "magnetic_order": "none"}, "notes_on_the_results": {"notes": ["The remaining notes are on the crystal's structure and ground state.", "Its volume ends 8% smaller than in the measured structure from which it began. The calculation leaves out thermal and zero-point expansion.", "The ground state's band edges weren't searched for again with spin–orbit coupling, so its gap with that may be too wide."]}, "run_times": {"this_property": ["Our DFT code, r²SCAN+rVV10 single point with Bader charges (80 atoms, 36 k-points): 91 s on 16 vCPUs (Intel Xeon)."]}}